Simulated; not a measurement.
{"series": "Wurtzites with 9 Zn on cation sites and 3 anion vacancies, in a cell of 48 formula units, stress-free", "what_changes": "the host", "about": "These values are gathered from the members' own records, and the series may have further members that aren't given here. A pair of members is compared in the methods that have both. The methods disagree on it if two put it in opposite orders, each by more than any stated margin, and it's otherwise too close to tell if one is within that margin. Signs are counted likewise. A percentage is null where the mean size is within the margin. Agreement between methods doesn't show that they're right.", "quantities": [{"quantity": "the rock salt phase's energy over the wurtzite phase's, in meV per formula unit", "methods_and_checks": ["DFT, from structures that the learned potential PET-MAD proposed. Each semilocal functional has its own relaxations, and any other method is a single point on those of r²SCAN+rVV10. Rock salt's cations are always quasi-random. The nearest checks against measurements follow, for r²SCAN+rVV10. The dopant's share past which rock salt is lower than wurtzite, against where it first appears in films: 33% off on 4 values (mark 25%). This missed our marks. It's 49% against 35 to 40% in AlScN, 37% against 58% in ZnMgO, and 19% against 30% in AlCrN."], "members": [{"member": "AlN", "r²SCAN+rVV10": 293.3, "r²SCAN": 336.2, "PBEsol": 225.9, "LDA": 214.3, "HSE06": 302.6}, {"member": "GaN", "note": "Its own record lists a doubt. In r²SCAN, the rock salt phase distorted past our own limit of 0.40 Å rms. In PBEsol, the rock salt phase distorted past our own limit of 0.40 Å rms.", "r²SCAN+rVV10": 638.3, "LDA": 635.4, "HSE06": 702.3}, {"member": "Al0.75Sc0.25N", "r²SCAN+rVV10": 83.2, "r²SCAN": 129.4, "PBEsol": 33.5, "LDA": 12.6, "HSE06": 106.8}, {"member": "Al0.67Sc0.33N", "r²SCAN+rVV10": 45.6, "r²SCAN": 91.4, "PBEsol": 1.9, "LDA": -20.1, "HSE06": 73.3}], "agreement": {"margin": 2.0, "all methods": {"on_each_member's_sign": {"agree": 3, "disagree": 1}, "on_each_pair's_order": {"agree": 6, "disagree": 0}}, "LDA against r²SCAN+rVV10": {"on_each_member's_sign": {"agree": 3, "disagree": 1}, "on_each_pair's_order": {"agree": 6, "disagree": 0}, "mean_difference": -54.5, "mean_absolute_difference_as_percent_of_the_mean_size": 20.6, "mean_absolute_difference_in_changes_between_members_as_percent_of_their_mean_size": 11.7}, "HSE06 against r²SCAN+rVV10": {"on_each_member's_sign": {"agree": 4, "disagree": 0}, "on_each_pair's_order": {"agree": 6, "disagree": 0}, "mean_difference": 31.1, "mean_absolute_difference_as_percent_of_the_mean_size": 11.8, "mean_absolute_difference_in_changes_between_members_as_percent_of_their_mean_size": 8.5}, "r²SCAN against r²SCAN+rVV10": {"on_each_member's_sign": {"agree": 3, "disagree": 0}, "on_each_pair's_order": {"agree": 3, "disagree": 0}, "mean_difference": 45.0, "mean_absolute_difference_as_percent_of_the_mean_size": 32.0, "mean_absolute_difference_in_changes_between_members_as_percent_of_their_mean_size": 1.3}, "PBEsol against r²SCAN+rVV10": {"on_each_member's_sign": {"agree": 2, "disagree": 0, "too_close_to_tell": 1}, "on_each_pair's_order": {"agree": 3, "disagree": 0}, "mean_difference": -53.6, "mean_absolute_difference_as_percent_of_the_mean_size": 38.1, "mean_absolute_difference_in_changes_between_members_as_percent_of_their_mean_size": 9.6}}}, {"quantity": "the wurtzite phase's gap, in eV", "methods_and_checks": ["DFT, from structures that the learned potential PET-MAD proposed. Each semilocal functional has its own relaxations, and any other method is a single point on those of r²SCAN+rVV10. The gap counts a defect's level. The nearest checks against measurements follow. The HSE06 gap, against AlScN, AlBN, AlYN and ZnMgO films: 12% off on 13 values (mark 10%); the changes are 39% off; 7 of 8 go the right way. This missed our marks."], "members": [{"member": "AlN", "r²SCAN+rVV10": 1.27, "r²SCAN": 1.35, "PBEsol": 1.06, "LDA": 1.08, "HSE06": 2.05}, {"member": "GaN", "r²SCAN+rVV10": 0.73, "r²SCAN": 0.82, "PBEsol": 0.54, "LDA": 0.58, "HSE06": 1.55}, {"member": "Al0.75Sc0.25N", "r²SCAN+rVV10": 1.44, "r²SCAN": 1.53, "PBEsol": 1.3, "LDA": 1.29, "HSE06": 2.22}, {"member": "Al0.67Sc0.33N", "r²SCAN+rVV10": 1.39, "r²SCAN": 1.49, "PBEsol": 1.23, "LDA": 1.2, "HSE06": 2.16}], "agreement": {"margin": 0.03, "all methods": {"on_each_member's_sign": {"agree": 4, "disagree": 0}, "on_each_pair's_order": {"agree": 6, "disagree": 0}}, "r²SCAN against r²SCAN+rVV10": {"on_each_member's_sign": {"agree": 4, "disagree": 0}, "on_each_pair's_order": {"agree": 6, "disagree": 0}, "mean_difference": 0.09, "mean_absolute_difference_as_percent_of_the_mean_size": 7.5, "mean_absolute_difference_in_changes_between_members_as_percent_of_their_mean_size": 2.7}, "PBEsol against r²SCAN+rVV10": {"on_each_member's_sign": {"agree": 4, "disagree": 0}, "on_each_pair's_order": {"agree": 6, "disagree": 0}, "mean_difference": -0.175, "mean_absolute_difference_as_percent_of_the_mean_size": 14.5, "mean_absolute_difference_in_changes_between_members_as_percent_of_their_mean_size": 10.7}, "LDA against r²SCAN+rVV10": {"on_each_member's_sign": {"agree": 4, "disagree": 0}, "on_each_pair's_order": {"agree": 6, "disagree": 0}, "mean_difference": -0.17, "mean_absolute_difference_as_percent_of_the_mean_size": 14.1, "mean_absolute_difference_in_changes_between_members_as_percent_of_their_mean_size": 7.1}, "HSE06 against r²SCAN+rVV10": {"on_each_member's_sign": {"agree": 4, "disagree": 0}, "on_each_pair's_order": {"agree": 6, "disagree": 0}, "mean_difference": 0.788, "mean_absolute_difference_as_percent_of_the_mean_size": 65.2, "mean_absolute_difference_in_changes_between_members_as_percent_of_their_mean_size": 6.7}}}, {"quantity": "the barrier to uniform reversal by the layered hexagonal structure, in meV per formula unit", "methods_and_checks": ["DFT, from structures that the learned potential PET-MAD proposed. Each semilocal functional has its own relaxations, and any other method is a single point on those of r²SCAN+rVV10. A barrier is its top over the starting state, so it leaves out the larger climb from any lower structure on the way. Barriers have no measured values. The nearest checks against measurements follow, for r²SCAN+rVV10. The steepest slope of a uniform reversal's energy against its polarisation, in stress-free cells, against alloy films' coercive fields: 4.0 times as large on 9 values (mark 50%). This missed our marks. In clamped AlScN it's 6 times. Films switch by nuclei and moving walls. That slope's relative changes, against those of coercive fields: the changes are 39% off; 12 of 14 go the right way. This met our marks."], "members": [{"member": "AlN", "r²SCAN+rVV10": 174.7, "r²SCAN": 185.7, "PBEsol": 153.6, "LDA": 152.3, "HSE06": 181.0}, {"member": "GaN", "r²SCAN+rVV10": 350.5, "r²SCAN": 360.5, "PBEsol": 338.2, "LDA": 350.6, "HSE06": 359.5}, {"member": "Al0.75Sc0.25N", "r²SCAN+rVV10": 62.2, "r²SCAN": 72.5, "PBEsol": 45.7, "LDA": 40.3, "HSE06": 67.9}, {"member": "Al0.67Sc0.33N", "r²SCAN+rVV10": 40.9, "r²SCAN": 49.5, "PBEsol": 28.3, "LDA": 23.8, "HSE06": 44.7}], "agreement": {"margin": 2.0, "all methods": {"on_each_member's_sign": {"agree": 4, "disagree": 0}, "on_each_pair's_order": {"agree": 6, "disagree": 0}}, "r²SCAN against r²SCAN+rVV10": {"on_each_member's_sign": {"agree": 4, "disagree": 0}, "on_each_pair's_order": {"agree": 6, "disagree": 0}, "mean_difference": 9.97, "mean_absolute_difference_as_percent_of_the_mean_size": 6.4, "mean_absolute_difference_in_changes_between_members_as_percent_of_their_mean_size": 0.7}, "PBEsol against r²SCAN+rVV10": {"on_each_member's_sign": {"agree": 4, "disagree": 0}, "on_each_pair's_order": {"agree": 6, "disagree": 0}, "mean_difference": -15.6, "mean_absolute_difference_as_percent_of_the_mean_size": 9.9, "mean_absolute_difference_in_changes_between_members_as_percent_of_their_mean_size": 2.9}, "LDA against r²SCAN+rVV10": {"on_each_member's_sign": {"agree": 4, "disagree": 0}, "on_each_pair's_order": {"agree": 6, "disagree": 0}, "mean_difference": -15.3, "mean_absolute_difference_as_percent_of_the_mean_size": 9.8, "mean_absolute_difference_in_changes_between_members_as_percent_of_their_mean_size": 6.9}, "HSE06 against r²SCAN+rVV10": {"on_each_member's_sign": {"agree": 4, "disagree": 0}, "on_each_pair's_order": {"agree": 6, "disagree": 0}, "mean_difference": 6.2, "mean_absolute_difference_as_percent_of_the_mean_size": 3.9, "mean_absolute_difference_in_changes_between_members_as_percent_of_their_mean_size": 1.6}}}, {"quantity": "the barrier on the lowest free path found, in meV per formula unit", "methods_and_checks": ["DFT, from structures that the learned potential PET-MAD proposed. Each semilocal functional has its own relaxations, and any other method is a single point on those of r²SCAN+rVV10. A barrier is its top over the starting state, so it leaves out the larger climb from any lower structure on the way. On a free path the rows of atoms needn't reverse in step, so its barrier depends on the cell's size. The main method is r²SCAN+rVV10. The other methods have only the saddle that is highest in the main one. Barriers have no measured values. The nearest checks against measurements follow, for r²SCAN+rVV10. The steepest slope of a uniform reversal's energy against its polarisation, in stress-free cells, against alloy films' coercive fields: 4.0 times as large on 9 values (mark 50%). This missed our marks. In clamped AlScN it's 6 times. Films switch by nuclei and moving walls. That slope's relative changes, against those of coercive fields: the changes are 39% off; 12 of 14 go the right way. This met our marks."], "members": [{"member": "AlN", "r²SCAN+rVV10": 76.4, "r²SCAN": 72.3, "PBEsol": 74.8, "LDA": 77.9, "HSE06": 71.1}, {"member": "GaN", "r²SCAN+rVV10": 96.7, "r²SCAN": 91.0, "PBEsol": 90.5, "LDA": 97.4, "HSE06": 86.7}, {"member": "Al0.75Sc0.25N", "r²SCAN+rVV10": 45.6, "r²SCAN": 45.6, "PBEsol": 42.1, "LDA": 42.5, "HSE06": 46.0}, {"member": "Al0.67Sc0.33N", "r²SCAN+rVV10": 27.0, "r²SCAN": 35.1, "PBEsol": 18.3, "LDA": 14.6, "HSE06": 31.2}], "agreement": {"margin": 2.0, "all methods": {"on_each_member's_sign": {"agree": 4, "disagree": 0}, "on_each_pair's_order": {"agree": 6, "disagree": 0}}, "r²SCAN against r²SCAN+rVV10": {"on_each_member's_sign": {"agree": 4, "disagree": 0}, "on_each_pair's_order": {"agree": 6, "disagree": 0}, "mean_difference": -0.425, "mean_absolute_difference_as_percent_of_the_mean_size": 7.3, "mean_absolute_difference_in_changes_between_members_as_percent_of_their_mean_size": 19.0}, "PBEsol against r²SCAN+rVV10": {"on_each_member's_sign": {"agree": 4, "disagree": 0}, "on_each_pair's_order": {"agree": 6, "disagree": 0}, "mean_difference": -5.0, "mean_absolute_difference_as_percent_of_the_mean_size": 8.1, "mean_absolute_difference_in_changes_between_members_as_percent_of_their_mean_size": 10.0}, "LDA against r²SCAN+rVV10": {"on_each_member's_sign": {"agree": 4, "disagree": 0}, "on_each_pair's_order": {"agree": 6, "disagree": 0}, "mean_difference": -3.32, "mean_absolute_difference_as_percent_of_the_mean_size": 7.2, "mean_absolute_difference_in_changes_between_members_as_percent_of_their_mean_size": 19.0}, "HSE06 against r²SCAN+rVV10": {"on_each_member's_sign": {"agree": 4, "disagree": 0}, "on_each_pair's_order": {"agree": 6, "disagree": 0}, "mean_difference": -2.68, "mean_absolute_difference_as_percent_of_the_mean_size": 8.1, "mean_absolute_difference_in_changes_between_members_as_percent_of_their_mean_size": 20.1}}}, {"quantity": "the polarisation that reverses by the layered hexagonal structure, in μC/cm²", "methods_and_checks": ["DFT, from structures that the learned potential PET-MAD proposed. Each semilocal functional has its own relaxations, and any other method is a single point on those of r²SCAN+rVV10. The nearest checks against measurements follow, for r²SCAN+rVV10. The polarisation, against the remanent one of AlScN, AlBN, AlYN, AlGdN, GaScN and ZnMgO films: 7% off on 15 values (mark 10%); the changes are 37% off; 6 of 6 go the right way. This met our marks."], "members": [{"member": "AlN", "r²SCAN+rVV10": 116.7, "r²SCAN": 116.5, "PBEsol": 116.1, "LDA": 118.2}, {"member": "GaN", "r²SCAN+rVV10": 119.6, "r²SCAN": 118.9, "PBEsol": 119.4, "LDA": 122.0}, {"member": "Al0.75Sc0.25N", "r²SCAN+rVV10": 98.9, "r²SCAN": 99.4, "PBEsol": 98.2, "LDA": 98.8}, {"member": "Al0.67Sc0.33N", "r²SCAN+rVV10": 80.3, "r²SCAN": 81.7, "PBEsol": 78.6, "LDA": 77.8}], "agreement": {"margin": 0.3, "all methods": {"on_each_member's_sign": {"agree": 4, "disagree": 0}, "on_each_pair's_order": {"agree": 6, "disagree": 0}}, "r²SCAN against r²SCAN+rVV10": {"on_each_member's_sign": {"agree": 4, "disagree": 0}, "on_each_pair's_order": {"agree": 6, "disagree": 0}, "mean_difference": 0.25, "mean_absolute_difference_as_percent_of_the_mean_size": 0.7, "mean_absolute_difference_in_changes_between_members_as_percent_of_their_mean_size": 5.2}, "PBEsol against r²SCAN+rVV10": {"on_each_member's_sign": {"agree": 4, "disagree": 0}, "on_each_pair's_order": {"agree": 6, "disagree": 0}, "mean_difference": -0.8, "mean_absolute_difference_as_percent_of_the_mean_size": 0.8, "mean_absolute_difference_in_changes_between_members_as_percent_of_their_mean_size": 3.4}, "LDA against r²SCAN+rVV10": {"on_each_member's_sign": {"agree": 4, "disagree": 0}, "on_each_pair's_order": {"agree": 6, "disagree": 0}, "mean_difference": 0.325, "mean_absolute_difference_as_percent_of_the_mean_size": 1.6, "mean_absolute_difference_in_changes_between_members_as_percent_of_their_mean_size": 12.0}}}]}